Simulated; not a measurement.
{"formula": "C16H12CdN10S2", "space_group": "P-1", "property": "band gap", "method": {"name": "HSE06, without phonons or spin–orbit coupling, but for the values that name the coupling", "program": "dft"}, "notes": ["Coordinates of k are in the reciprocal axes of the conventional cell."], "structure": {"cell": {"a": 5.705, "b": 8.156, "c": 10.17, "alpha": 86.59, "beta": 80.99, "gamma": 90.79}, "sites": [["Cd", "1a", 0, 0, 0], ["C", "2i", 0.0106, 0.596, 0.6704], ["C", "2i", 0.0628, 0.3509, 0.8174], ["C", "2i", 0.0883, 0.2013, 0.4866], ["C", "2i", 0.1413, 0.7881, 0.4447], ["C", "2i", 0.158, 0.3003, 0.3714], ["C", "2i", 0.2408, 0.5034, 0.1134], ["C", "2i", 0.2921, 0.6766, 0.4944], ["C", "2i", 0.4615, 0.0542, 0.1632], ["N", "2i", 0.0519, 0.723, 0.0733], ["N", "2i", 0.0503, 0.5097, 0.213], ["N", "2i", 0.2293, 0.5816, 0.6064], ["N", "2i", 0.2447, 0.6303, 0.0282], ["N", "2i", 0.2895, 0.0722, 0.1149], ["H", "2i", 0.2015, 0.8633, 0.3539], ["H", "2i", 0.2137, 0.1183, 0.5232], ["H", "2i", 0.2205, 0.3087, 0.7579], ["H", "2i", 0.338, 0.2997, 0.3186], ["H", "2i", 0.3665, 0.4051, 0.1051], ["H", "2i", 0.4709, 0.66, 0.4427], ["S", "2i", 0.3023, 0.9634, 0.7658]], "relaxed_in": "r²SCAN+rVV10", "starting_structure": "a measured one from the Crystallography Open Database"}, "values": {"band_gap_eV": 4.15, "gap_type": "indirect, but nearly direct", "valence_top_at": "zone-boundary point k = (0.5, 0, 0.5)", "conduction_bottom_at": "Γ", "least_direct_gap_eV": 4.17, "least_direct_gap_at": "Γ", "band_gap_with_spin_orbit_eV": 4.15}, "ground_state": {"method": "r²SCAN+rVV10", "program": "dft", "energy_above_hull_meV_per_atom": 259, "band_gap_eV": 3.28, "magnetic_order": "none"}, "notes_on_the_results": {"notes": ["Spin–orbit coupling doesn't change the gap in r²SCAN on this structure, and so is taken not to change HSE06's.", "The remaining notes are on the crystal's structure and ground state.", "Its volume ends 5% smaller than in the measured structure from which it began. The calculation leaves out thermal and zero-point expansion."], "on_the_method": {"known_error": "In our tests on crystals other than halides to which it gave 4 to 6 eV, HSE06 missed 14 measured band gaps by 0.4 eV on average, nearly always too narrow, and 28 edges of absorption by as much, either way."}}, "run_times": {"this_property": ["HSE06 single point with band energies (41 atoms, 12 k-points, bands at 4 k-points): 26 s on 16 vCPUs (AMD EPYC).", "r²SCAN single point, 2 runs (41 atoms): 7 s (24 k-points) and 17 s (90 k-points) on 16 vCPUs (AMD EPYC).", "r²SCAN single point with band energies, 2 runs (41 atoms, 24 k-points): 11 s (bands at 23 k-points) and 19 s (bands at 69 k-points) on 16 vCPUs (AMD EPYC).", "r²SCAN+SOC single point with band energies (41 atoms, 24 k-points, with a search for the band edges over many further k-points): 30 s on 16 vCPUs (AMD EPYC).", "Together these used 29 vCPU-minutes.", "Of these, the runs added for a study of the band edges with spin–orbit coupling (methods run: r²SCAN, r²SCAN+SOC) used 22 vCPU-minutes.", "A calculation may also rest on runs that weren't added for it."]}}